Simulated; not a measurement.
{"formula": "Ba3Hg2P4", "space_group": "C2/m", "property": "relaxed structure and formation energy", "method": {"name": "r²SCAN+rVV10", "program": "our DFT code"}, "notes": ["A learned potential took the relaxation's first steps, and DFT finished it. No distortion of lower symmetry was looked for, except any that an order of spins or orbitals brings, so the crystal may be unstable against one.", "The values with spin–orbit coupling rest on a further run, with no atom moved. All the others leave it out. In our tests on six compounds, our DFT code and VASP differed by 0.01 eV per atom on average in the coupling's effect on the formation energy.", "The hull is built from a list of measured and predicted phases of these elements, in the same method. Most of those were relaxed by a learned potential and then loosely by DFT, which in a few left the potential's cell as it was.", "A label such as Ba1 counts that element's sites, in the structure's order.", "Our list of phases has no other structure of this formula, so none was compared."], "caution": "Some of these results are doubtful; see the notes after them.", "structure": {"cell": {"a": 16.815, "b": 4.511, "c": 7.023, "beta": 112.44}, "sites": [["Ba", "2a", 0, 0, 0], ["Ba", "4i", 0.1437, 0, 0.5857], ["Hg", "4i", 0.3381, 0, 0.0234], ["P", "4i", 0.2069, 0, 0.1851], ["P", "4i", 0.4972, 0, 0.3393]], "relaxed_in": "r²SCAN+rVV10", "before_relaxation": {"source": "a calculated one from the Open Quantum Materials Database", "space_group": "C2/m", "cell": {"a": 16.985, "b": 4.556, "c": 7.137, "beta": 112.05}, "sites": [["Ba", "2a", 0, 0, 0], ["Ba", "4i", 0.1433, 0, 0.584], ["Hg", "4i", 0.3365, 0, 0.0237], ["P", "4i", 0.2059, 0, 0.1878], ["P", "4i", 0.497, 0, 0.3407]]}}, "values": {"formation_energy_eV_per_atom": -0.904, "energy_above_hull_meV_per_atom": 28, "cohesive_energy_eV_per_atom": 3.39, "band_gap_eV": 0.0, "states_at_fermi_level_per_eV_per_atom": 0.08, "unenhanced_sommerfeld_coefficient_mJ_per_K2_per_mol_of_atoms": 0.19, "density_g_per_cm3": 6.32, "volume_Å3_per_atom": 27.35, "magnetic_order": "none", "formation_energy_with_spin_orbit_eV_per_atom": -0.918, "band_gap_with_spin_orbit_eV": 0.0, "states_at_fermi_level_with_spin_orbit_per_eV_per_atom": 0.08, "dimensions_of_bonding": 3, "is_polar": false, "nearest_neighbours_Å": {"P–P": 2.22, "Hg–P": 2.64, "Ba–P": 3.22}, "neighbours": {"Ba1": "6 P (2 at 3.22 and 4 at 3.29 Å) [BaP₆ octahedron, angles 86 to 94°]", "Ba2": "7 P (4 at 3.30, 1 at 3.37 and 2 at 3.45 Å) [1 more P at 3.93 Å]", "Hg": "4 P (2 at 2.64, 1 at 2.75 and 1 at 2.84 Å) [HgP₄, with angles of 97, 110, 116 and 118°]", "P1": "3 Hg (2 at 2.64 and 1 at 2.84 Å) and 4 Ba (1 at 3.22, 2 at 3.30 and 1 at 3.37 Å)", "P2": "1 P at 2.22 Å, 1 Hg at 2.75 Å (P–P–Hg 118°) and 6 Ba (2 at 3.29, 2 at 3.30 and 2 at 3.45 Å)"}, "shortest_distances_of_other_pairs_Å": {"Ba–Hg": 3.47, "Hg–Hg": 3.64, "Ba–Ba": 3.89}, "lowest_mixture_of_other_formulas": [{"formula": "Ba3P4", "space_group": "Fdd2", "share_of_atoms": 0.518, "formation_energy_eV_per_atom": -1.186, "structure_is_from": "the Materials Project"}, {"formula": "BaHg6", "space_group": "Pnma", "share_of_atoms": 0.259, "formation_energy_eV_per_atom": -0.348, "structure_is_from": "the Materials Project"}, {"formula": "BaP2", "space_group": "P2_1/c", "share_of_atoms": 0.222, "formation_energy_eV_per_atom": -1.016, "structure_is_from": "the Materials Project"}], "energy_above_that_mixture_meV_per_atom": 28}, "notes_on_the_results": {"notes": ["The states at the Fermi level are averaged over about 0.1 eV. Its bands overlap so little that this average may be what gives it most of them, so they and the Sommerfeld coefficient are only rough.", "Through its 6 P, Ba1 shares faces with 2 Ba, edges with 4 Ba and 4 Hg, and corners with 12 Ba (Ba–P–Ba 129 to 139°) and 2 Hg. Through its 7 P, Ba2 shares faces with 4 Ba, edges with 5 Ba and 3 Hg, and corners with 6 Ba and 7 Hg. Through its 4 P, Hg shares edges with 5 Ba and 2 Hg, and corners with 8 Ba and 2 Hg (Hg–P–Hg 118°).", "The formation energy is relative to bcc Ba, solid Hg and black P (measured enthalpies usually start from red P or else from white P, which lies higher).", "No moments survive from a start with parallel spins.", "Any gap is under 0.05 eV, as the valence and conduction bands touch or nearly do.", "With spin–orbit coupling any gap is at most 0.01 eV.", "Its bands, in r²SCAN+rVV10, touch or overlap only slightly, and that functional can close a real gap."], "on_the_method": {"known_error": "On compounds with a large volume per atom in our tests, it missed measured formation enthalpies by 0.06 eV per atom and volumes by 1.7% on average. Its competing phases and elements may have used any of our builds. Put on one zero, their energies agreed within 0.13 meV per atom in nine of ten, but about one magnetic run in fifty ended in another state."}}, "run_times": {"relaxation_and_ground_state": ["The learned potential PET-MAD, first guess at the structure, which DFT may not use (9 atoms): 11 s on 4 vCPUs (AMD EPYC).", "Our DFT code, r²SCAN+rVV10 single point, 2 runs (9 atoms): 19 s (50 k-points, spin-polarised) and 19 s (135 k-points, light settings) on 4 vCPUs (Intel Xeon).", "Our DFT code, r²SCAN+rVV10 single point, 3 runs (9 atoms): from 6 s (192 k-points) to 10 s (135 k-points, spin-polarised, light settings) on 16 vCPUs (Intel Xeon), summing to 26 s.", "Our DFT code, r²SCAN+rVV10 relaxation (9 atoms, 80 k-points, 6 steps): 11 s on 16 vCPUs (Intel Xeon).", "Our DFT code, r²SCAN+rVV10 single point with band energies, 3 runs (9 atoms, 200 k-points): from 11 s (bands at 59 k-points) to 20 s (bands at 284 k-points) on 16 vCPUs (Intel Xeon), summing to 45 s.", "Our DFT code, r²SCAN+rVV10 single point with density of states (9 atoms, 80 k-points, 640-point k-mesh for the density of states): 17 s on 16 vCPUs (Intel Xeon).", "Our DFT code, r²SCAN+rVV10+SOC single point with density of states (9 atoms, 80 k-points, 640-point k-mesh for the density of states): 2.3 min on 16 vCPUs (Intel Xeon).", "Our DFT code, r²SCAN+rVV10+SOC single point with band energies (9 atoms, 80 k-points, bands at 13 k-points): 18 s on 16 vCPUs (Intel Xeon).", "Together these used 71 vCPU-minutes."]}}